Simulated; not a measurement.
{"formula": "YCr6Ge6", "space_group": "Amm2", "property": "electron–phonon coupling and superconductivity", "method": {"name": "An attempt at harmonic phonons and their coupling to the electrons by linear response in r²SCAN, without spin–orbit coupling, and then at the isotropic Eliashberg equations, with an assumed μ* of 0.13, the conventional value (arXiv:cond-mat/9604124), which we take at the phonons' root mean square energy", "program": "dft", "known_error": "In our tests on 39 superconductors it gave 0.3 to 5.5 times the measured transition temperature, and typically 1.3 times, on 20 its λ was typically 1.5 times the value inferred from experiment, and a few metals that hardly superconduct, or don't, got transitions of up to 12 K."}, "notes": ["Spin fluctuations are left out, and if they are strong here they would lower the transition, or remove it.", "In our test, V and two compounds of Ni got three to five times their measured transitions, and other crystals that are rich in V, Cr or Ni may too.", "The remaining notes are on the crystal's structure and ground state.", "r²SCAN can give a metal moments that are too large, or that the real one lacks, and can choose the wrong order.", "r²SCAN's large moments on Cr made several metals' volumes over 5% too large in our tests."], "caution": "Some of these results are doubtful; see the notes after them.", "values": {"electron_phonon_coupling_lambda": null, "superconducting_temperature_K": null}, "structure": {"cell": {"a": 8.286, "b": 9.376, "c": 5.295}, "sites": [["Y", "2a", 0, 0, 0], ["Cr", "4c", 0.253, 0, 0.4798], ["Cr", "8f", 0.2508, 0.2437, 0.2621], ["Ge", "4c", 0.3473, 0, 0.9801], ["Ge", "4d", 0, 0.1619, 0.5073], ["Ge", "4e", 0.5, 0.1647, 0.5145]], "relaxed_in": "r²SCAN", "starting_structure": "a calculated one from the Materials Project"}, "measured": ["The measured Sommerfeld coefficient is 66 mJ/K² per mole of formula units, at low temperatures, by heat-relaxation calorimetry, on a single crystal, for the crystal whose published structure has space group P6/mmm (Ishii et al., arXiv:1212.1976, 2012).", "A measured coefficient includes the enhancement of the electrons' mass by phonons and by spin fluctuations."], "ground_state": {"method": "r²SCAN", "program": "dft", "energy_above_hull_meV_per_atom": 0, "magnetic_order": "antiferromagnetic"}, "notes_on_the_results": {"notes": ["No value is given. The ground state has moments, which a run in PBEsol didn't keep, and this calculation is of the crystal without them.", "The run's numbers follow all the same. They may be far off.", "The DFT code relaxed the crystal again in r²SCAN, where its volume is 10.5% smaller, its cell's proportions change by 6%, its atoms move by up to 0.11 Å and its space group becomes P6/mmm. Linear response gave its harmonic phonons and their coupling to the electrons, on a mesh that stands for a supercell 15 Å wide. The electrons' smearing of 0.4 eV, with which the phonons were calculated, can hide a weak charge-density wave. For the sums over the Fermi surface, the phonons and their coupling were interpolated onto a much denser mesh.", "Coupling: λ = 0.41, with 0.62 states per eV per atom at r²SCAN's Fermi level. The phonons that couple have a logarithmic mean of 24.5 meV and a root mean square of 26.6 meV, so λ⟨ω²⟩ = 292 meV². That product goes inversely as the mass of the atoms that move, so it weighs light atoms most, and compares the strength of scattering only between crystals of like masses. The highest phonon is 41.9 meV.", "Phonons under 25.0 meV give half of λ. By wavevector, the 46% of the zone that couples most strongly gives half. The three lowest of the 39 branches give 4%. By the atoms that move, Y gives 0.03, Cr gives 0.20 and Ge gives 0.18.", "Transition: the isotropic Eliashberg equations give 0.58 K with an assumed repulsion of μ* = 0.13 at the phonons' root mean square energy, 1.3 K with 0.10 and 0.20 K with 0.16. McMillan's formula gives 0.65 K, and Allen and Dynes's 0.65 K.", "The anisotropic equations, which let the gap vary over the Fermi surface as it can in a clean crystal, and follow the density of states away from the Fermi level, give 1.4 K. At a quarter of that temperature, the middle 90% of the states at the Fermi level have gaps of 0.06 to 0.27 meV, a spread of 129% of their mean.", "The coupling makes the electrons 1 + λ = 1.41 times as heavy, and with that their heat capacity over the temperature is γ = 27.00 mJ/(mol K²) per formula unit. The bands alone give a plasma energy of E = 3.8 eV and a Fermi speed of v = 0.35 × 10⁶ m/s, in the mean over directions. Without defects, the London penetration depth is then ħc√(1 + λ)/E = 62 nm. Mitrović's fit gives a superconducting gap of Δ = 0.0879 meV for the isotropic transition, and so a coherence length of ħv/(πΔ(1 + λ)) = 595 nm.", "With an eighth of the points on the mesh for the Fermi surface, λ comes out within 1%, and the transition within 0.1 K. The full mesh's density of states is within 3% of the converged one. The phonons' own mesh wasn't refined. At q = (0.5, 0, 0) and q = (0.5, 0, 0.5) in the reciprocal axes of the cell that it relaxes to, in another space group, where a distortion would double the primitive cell, the phonons are merely interpolated, so an instability there could be missed.", "The remaining notes are on the crystal's structure and ground state.", "The crystal's relaxation began in space group P6/mmm with 13 atoms in the primitive cell, and didn't keep that symmetry.", "A non-collinear magnetic order, of which none was calculated, is likely to be lower."]}, "run_times": {"this_property": ["r²SCAN single point (13 atoms, 48 k-points): 13 s on 4 vCPUs (AMD EPYC).", "r²SCAN relaxation, 3 runs (13 atoms): from 13 s (240 k-points, 3 steps) to 23 s (500 k-points, 3 steps) on 16 vCPUs (AMD EPYC), summing to 52 s.", "r²SCAN DFPT electron–phonon coupling with its ground state, Boltzmann resistivity and Eliashberg equations (13 atoms, 144 k-points, 18-point q-mesh, 3,888-point fine k- and q-mesh): 16 min on 60 vCPUs (Intel Xeon).", "Together these used 17 vCPU-hours."]}}